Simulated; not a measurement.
{"formula": "LuTaO4", "space_group": "I4_1/a", "property": "point defect", "of": {"defect": "Ta vacancy"}, "method": {"name": "r²SCAN supercell at one k-point, searched from several starting structures in PBEsol, corrected for its size, and set against HSE06's band edges", "program": "VASP 6.6.1, with our DFT code for the band edges and the permittivity, and pydefect 0.10.1 for the correction"}, "notes": ["Charges from +3 to −5 were calculated, in a supercell of 60 atoms whose images lie 9.7 Å apart. There, at one mean-value k-point, away from Γ, VASP relaxed 57 defect structures with PBEsol, and then, with r²SCAN, the best at each charge that the defect held. A relaxation stops, often at its first step in the second functional, once it is predicted to gain under 4 meV more in the first or 8 meV in the second, and that gain is counted. One that runs out of steps may have up to 50 meV left. The size correction (after Kumagai and Oba) uses a static permittivity of 16 to 25 by axis.", "The band edges are HSE06's, by our DFT code, 6.0 eV apart. Aligned by the mean electrostatic potential, HSE06's valence-band top lies 0.73 eV below r²SCAN's, and its conduction-band bottom 0.43 eV above r²SCAN's, whose gap is 4.85 eV with the supercell's settings. These values leave out spin–orbit coupling, which narrows the ground state's gap by 0.05 eV. Unless it is said below, a deep level stays put while those edges move, so its depth changes by that edge's shift.", "Each charge's spin was chosen at a k-point that splits degenerate levels, and in PBEsol unless another came close there, so a higher one may be the true one. Only the nearest neighbours are listed, so longer bonds may be left out.", "The remaining notes are on the crystal's structure and ground state.", "In a wide-gap oxide of Ti, V, Nb, Ta, Mo or W, the gap in r²SCAN is typically 0 to 15% below the measured edge of absorption, by our tests."], "caution": "Some of these results are doubtful; see the notes after them.", "values": {"stable_charges": null, "transition_levels": null, "formation_energy_with_fermi_level_at_valence_band_top_eV": null, "formation_energy_with_fermi_level_in_mid_gap_eV": null}, "structure": {"origin_choice": 2, "cell": {"a": 5.134, "c": 10.794}, "sites": [["Lu", "4a", 0, 0.25, 0.125], ["Ta", "4b", 0, 0.25, 0.625], ["O", "16f", 0.1848, 0.0007, 0.2834]], "relaxed_in": "r²SCAN", "starting_structure": "a guess, made by putting other elements into another crystal's structure, and relaxing or resizing it with learned potentials"}, "ground_state": {"method": "r²SCAN", "program": "our DFT code", "energy_above_hull_meV_per_atom": 14, "magnetic_order": "none"}, "notes_on_the_results": {"notes": ["The defect's levels aren't settled, since at a charge of 0 a run didn't finish or didn't settle.", "The study goes on without counting those runs of the defect, so none of the numbers below is settled. As the Fermi level rises through the gap, the defect's charge goes from +3 to +2, then +1, then 0, then −1, then −2, then −5. (+3/+2) lies 0.10 eV above the valence-band top and 5.91 eV below the conduction-band bottom. (+2/+1) lies 1.50 eV above the valence-band top and 4.51 eV below the conduction-band bottom. (+1/0) lies 1.66 eV above the valence-band top and 4.34 eV below the conduction-band bottom. (0/−1) lies 1.93 eV above the valence-band top and 4.07 eV below the conduction-band bottom. (−1/−2) lies 2.23 eV above the valence-band top and 3.78 eV below the conduction-band bottom. (−2/−5) lies 2.38 eV above the valence-band top and 3.63 eV below the conduction-band bottom. It takes more than one electron at once (negative U), and there the charge −3 lies 0.24 eV higher and −4 lies 0.28 eV higher with its hole self-trapped (and its self-interaction taken out).", "At a charge of −5, its 4 nearest O (at first 1.88 Å away) move about 0.3 Å outwards. At a charge of −2, with one unpaired electron and 91% of the atoms' spin on two O, one O atom nearby moves 1.3 Å, and then has 1 O at 1.33 Å, while one other O atom moves 0.7 Å. At a charge of −1, with two unpaired electrons and 87% of the atoms' spin on two O, one O atom nearby moves 1.7 Å, into the empty site, and then has 1 O at 1.24 Å. At a charge of 0, with one unpaired electron and 76% of the atoms' spin on two O, one O atom nearby moves 2.0 Å, into the empty site, and then has 2 O at 1.32 to 1.41 Å. At a charge of +1, with two unpaired electrons and 92% of the atoms' spin on four O, one O atom nearby moves 1.2 Å, and then has 1 O at 1.33 Å, while 3 other O atoms move 0.7 to 1.2 Å, and 4 atoms have between them formed 2 O–O bonds of 1.33 Å.", "Formation energy, not settled: 1.98 eV with the Fermi level in mid-gap (2.43 eV at the valence-band top and −13.05 eV at the conduction-band bottom), under the conditions of growth that favour the defect most, with a chemical potential, counted from the element at 0 K, of −8.67 eV for Ta, in equilibrium with O₂ gas at 1000 K and 1 bar and solid Lu₃TaO₇ (structure by analogy). Under the conditions that favour it least, it costs 8.67 eV more. Where the energy is below zero, the defect would form until it had moved the Fermi level.", "At a charge of −2 the defect can capture an electron from the conduction-band bottom, which frees 3.38 eV. Its luminescence isn't settled, since its levels aren't, so these numbers are only for information. The atoms then move, by 3.8 amu^½ Å in mass-weighted distance, and give 1.40 eV to phonons, so the emission peaks at 1.99 eV. Of that relaxation, 0.42 eV is the correction for the cell's size, mostly for the ions' polarisation beyond it. The motion and its forces are only those within the cell. By the forces that set off that motion, the phonons' mean energy is 90 meV, and so the Huang–Rhys factor is 16. That makes the band 0.83 eV wide at half its height in the cold, and 0.86 eV at 300 K. The two states' parabolas cross 0.71 eV up, which is the classical barrier to capture without light. Any error in HSE06's gap passes into these energies. This capture is at the level (−2/−3), 2.63 eV above the valence-band top and 3.38 eV below the conduction-band bottom. That isn't among the levels above, since the state at a charge of −3 misses being stable by 0.24 eV where it comes nearest. In that state, one O atom nearby moves 1.4 Å, and then has 1 O at 1.47 Å, while one other O atom moves 0.7 Å.", "At a charge of +1 and 0 at least one starting structure didn't settle, or rearranged the whole cell, and is left out. At a charge of −3 or above, the vacancy's holes can bond the anions around it in many ways. So further starting structures brought those anions together, or moved one towards the empty site. The most promising new structures, if any, were also relaxed in r²SCAN, and count where it finds them clearly lower. A still lower one isn't ruled out. The spin isn't settled, since with one unpaired electron the charge of +2 lies only about 0.01 eV higher than with three. That near the valence-band top, and at so high a charge, (+3/+2) may not lie in the gap at all, given the error of the correction for the cell's size. At a charge of −5 the correction for the cell's size is 2.8 eV. It takes the charge as a point, and hasn't been tested here at so high a charge, so what rests on that state is less sure than usual.", "The remaining notes are on the crystal's structure and ground state.", "The crystal lies 14 meV per atom above another structure of this formula, one from the Materials Project in space group P2/c."], "on_the_method": {"known_error": "This sort of defect wasn't checked systematically, but donors' levels deeper than 0.1 eV were 0.4 eV from measured ones on average, and anion vacancies' 0.6 eV; formation energies were 0.5 eV off for Schottky and Frenkel pairs, nearly all in halides, and a like calculation of neutral oxygen vacancies was 0.8 eV off."}}, "run_times": {"this_property": ["Our DFT code, r²SCAN single point (12 atoms, 75 k-points): 9 s on 4 vCPUs (Intel Xeon).", "Our DFT code, HSE06 single point with band energies (12 atoms, 32 k-points, bands at 2 k-points): 15 s on 16 vCPUs (AMD EPYC).", "Our DFT code, r²SCAN single point with band energies (12 atoms, 128 k-points, bands at 4 k-points): 12 s on 4 vCPUs (Intel Xeon).", "Our DFT code, r²SCAN DFPT Γ-point phonons, permittivity and Born charges with their ground state (12 atoms, 75 k-points, further k-points of its own for the field's response): 17 s on 16 vCPUs (AMD EPYC).", "pydefect, finite-size charge corrections, 74 runs: 1 to 3 s each on 4 vCPUs, summing to 2.7 min.", "Its runs, timed or not, include those on the perfect crystal, and any on an element, but not those behind its hull of competing phases."]}}